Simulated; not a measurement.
{"series": "O in place of N, in a stack of amorphous SiO₂ between TiN(001) electrodes with 1.7 more O per nm², by its depth", "what_changes": "its depth", "about": "These values are gathered from the members' own records, and the series may have further members that aren't given here. A pair of members is compared in the methods that have both. The methods disagree on it if two put it in opposite orders, each by more than any stated margin, and it's otherwise too close to tell if one is within that margin. Signs are counted likewise. A percentage is null where the mean size is within the margin. Agreement between methods doesn't show that they're right.", "quantities": [{"quantity": "the formation energy at the electrode's Fermi level, with atoms from their elements, in eV", "methods_and_checks": ["Plane-wave PAW DFT, with waves that fade out about a cutoff of 510 eV and end at 561, a shifted 2×2×1 k-mesh and 0.2 eV of Gaussian smearing, extrapolated to none. The meta-GGA r²SCAN relaxed all the atoms, and so did the screened hybrid HSE06 for a defect that was put over 3.5 Å into the oxide. The other values, with the meta-GGA LAK's and the GGA PBEsol's, are single points on r²SCAN's structures. Each functional's last run had a search for lower electronic states, and a free spin unless a note says otherwise. A hybrid gives the oxide the widest gap of these, and is the least suited to the metal. Against 10 measured barriers for electrons, in stacks with stoichiometric interfaces, HSE06 was 1.34 eV off on average (42% of their size), mostly too low. That failed our check, as it did no better between like cases than predicting no change. Against 8 measured barriers for electrons, in stacks with oxidised interfaces, HSE06 was 0.80 eV off on average (25% of their size), mostly too low. That failed our check, as it did no better between like cases than predicting no change. A defect's shift of the barrier had the measured sign in 9 of 9 cases in HSE06, as a median over sites, though 7 of those medians were under 0.1 eV. No formation energy or size of a shift was checked. The members also differ in their sites' own bonding. The cell is neutral, so any charge on the defect comes from the electrodes, whose Fermi level sets it. Every value is for this cell's 8.6 × 10¹³ defects per cm², with no correction to a lone defect. Inside the oxide that density favours smaller charges, lowers a positive defect's levels and raises a negative one's. No value has vibrations or temperature."], "members": [{"member": "in the electrode's outer plane at interface 1, where N113 had five Ti", "HSE06": -2.18, "LAK": -2.24, "r²SCAN": -2.25, "PBEsol": -2.23}, {"member": "4.2 Å inside the electrode from interface 2, where N61 had six Ti", "HSE06": -1.4, "LAK": -1.55, "r²SCAN": -1.54, "PBEsol": -1.47}], "agreement": {"margin": 0.05, "all methods": {"on_each_member's_sign": {"agree": 2, "disagree": 0}, "on_each_pair's_order": {"agree": 1, "disagree": 0}}, "LAK against HSE06": {"on_each_member's_sign": {"agree": 2, "disagree": 0}, "on_each_pair's_order": {"agree": 1, "disagree": 0}, "mean_difference": -0.105, "mean_absolute_difference_as_percent_of_the_mean_size": 5.9, "mean_absolute_difference_in_changes_between_members_as_percent_of_their_mean_size": 11.5}, "r²SCAN against HSE06": {"on_each_member's_sign": {"agree": 2, "disagree": 0}, "on_each_pair's_order": {"agree": 1, "disagree": 0}, "mean_difference": -0.105, "mean_absolute_difference_as_percent_of_the_mean_size": 5.9, "mean_absolute_difference_in_changes_between_members_as_percent_of_their_mean_size": 9.0}, "PBEsol against HSE06": {"on_each_member's_sign": {"agree": 2, "disagree": 0}, "on_each_pair's_order": {"agree": 1, "disagree": 0}, "mean_difference": -0.06, "mean_absolute_difference_as_percent_of_the_mean_size": 3.4, "mean_absolute_difference_in_changes_between_members_as_percent_of_their_mean_size": 2.6}}}, {"quantity": "the shift of the electron barrier at the nearer interface, in eV", "methods_and_checks": ["Plane-wave PAW DFT, with waves that fade out about a cutoff of 510 eV and end at 561, a shifted 2×2×1 k-mesh and 0.2 eV of Gaussian smearing, extrapolated to none. The meta-GGA r²SCAN relaxed all the atoms, and so did the screened hybrid HSE06 for a defect that was put over 3.5 Å into the oxide. The other values, with the meta-GGA LAK's and the GGA PBEsol's, are single points on r²SCAN's structures. Each functional's last run had a search for lower electronic states, and a free spin unless a note says otherwise. A hybrid gives the oxide the widest gap of these, and is the least suited to the metal. Against 10 measured barriers for electrons, in stacks with stoichiometric interfaces, HSE06 was 1.34 eV off on average (42% of their size), mostly too low. That failed our check, as it did no better between like cases than predicting no change. Against 8 measured barriers for electrons, in stacks with oxidised interfaces, HSE06 was 0.80 eV off on average (25% of their size), mostly too low. That failed our check, as it did no better between like cases than predicting no change. A defect's shift of the barrier had the measured sign in 9 of 9 cases in HSE06, as a median over sites, though 7 of those medians were under 0.1 eV. No formation energy or size of a shift was checked. The members also differ in their sites' own bonding. The cell is neutral, so any charge on the defect comes from the electrodes, whose Fermi level sets it. Every value is for this cell's 8.6 × 10¹³ defects per cm², with no correction to a lone defect. Inside the oxide that density favours smaller charges, lowers a positive defect's levels and raises a negative one's. No value has vibrations or temperature."], "members": [{"member": "in the electrode's outer plane at interface 1, where N113 had five Ti", "HSE06": -0.03, "LAK": -0.03, "r²SCAN": -0.03, "PBEsol": -0.02}, {"member": "4.2 Å inside the electrode from interface 2, where N61 had six Ti", "HSE06": -0.02, "LAK": -0.02, "r²SCAN": -0.02, "PBEsol": -0.02}], "agreement": {"margin": 0.02, "all methods": {"on_each_member's_sign": {"agree": 0, "disagree": 0, "too_close_to_tell": 2}, "on_each_pair's_order": {"agree": 0, "disagree": 0, "too_close_to_tell": 1}}, "LAK against HSE06": {"on_each_member's_sign": {"agree": 1, "disagree": 0, "too_close_to_tell": 1}, "on_each_pair's_order": {"agree": 0, "disagree": 0, "too_close_to_tell": 1}, "mean_difference": 0.0, "mean_absolute_difference_as_percent_of_the_mean_size": 0.0, "mean_absolute_difference_in_changes_between_members_as_percent_of_their_mean_size": null}, "r²SCAN against HSE06": {"on_each_member's_sign": {"agree": 1, "disagree": 0, "too_close_to_tell": 1}, "on_each_pair's_order": {"agree": 0, "disagree": 0, "too_close_to_tell": 1}, "mean_difference": 0.0, "mean_absolute_difference_as_percent_of_the_mean_size": 0.0, "mean_absolute_difference_in_changes_between_members_as_percent_of_their_mean_size": null}, "PBEsol against HSE06": {"on_each_member's_sign": {"agree": 0, "disagree": 0, "too_close_to_tell": 2}, "on_each_pair's_order": {"agree": 0, "disagree": 0, "too_close_to_tell": 1}, "mean_difference": 0.005, "mean_absolute_difference_as_percent_of_the_mean_size": 20.0, "mean_absolute_difference_in_changes_between_members_as_percent_of_their_mean_size": null}}}]}